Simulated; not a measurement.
{"material": "amorphous SiO₂/largely crystalline HfO₂ with an oxide layer of 75% Lu and 25% Rb", "family": "dipole layers between amorphous silica and largely crystalline hafnia", "design": {"dopant": "Rb", "codopant": "Lu", "share": 75}, "added_cations_1e14_per_cm2": {"Lu": 5.44, "Rb": 1.81}, "method": "Learned potentials made this structure. NEP89 quenched the two films, and PET-MAD relaxed them, and then, with every mass set to 25 u, melted the middle of the stack at 5000 K, held it at 3200 K for 4.5 ps, cooled it to 1400 K in 9 ps and then to 100 K, and relaxed it. r²SCAN at 500 eV (PAW, Γ point, dipole correction) then relaxed it for up to 12 steps, towards 0.12 eV/Å. Atoms tagged 0 stayed where the potentials put them, and those tagged 2 moved as one body. The undoped stacks' and crystalline oxides' values were calculated beforehand in the DFT code, with the same PAW files. A threshold shift is the vacuum step of a blank, which is the same stack with a layer of HfO₂, less this stack's.", "check_against_measurements": "This method missed its check: for six elements, differences between mean shifts were 0.32 V off, where 0.25 was allowed and predicting no change gives 0.44. That supports a large change's direction, and not its size. The other quantities are unchecked. No measured shift was compared for Lu. No measured shift was compared for Rb.", "limits": "There is no silicon channel, gate metal or fixed charge, and the layer was put at the interface by hand. The potentials have no explicit long-range electrostatics. PET-MAD's energies favour large dipoles more than r²SCAN's do, so it probably exaggerates differences between layers. The slab's free faces can set its gap. The melt's height is fixed by an assumed volume for each oxide, which the added thickness mostly repeats.", "note": "This is one small glass. Its step scatters from glass to glass by 0.6 to 1.2 V, depending on the layer, so only the mean of many is a prediction. A state's shares are as the DFT code divides it among the atoms, and another division would give other shares.", "zero_of_the_shifts": "The blank only adds HfO₂ to HfO₂, which should shift nothing, yet its vacuum step lies 0.26 ± 0.05 V from that of the stack with no layer, for an unknown cause. So the zero of these shifts is unsure by about that much, and those from the blank were mostly more negative than the measured ones.", "threshold_shift_of_all_cells_V": {"mean": -0.663, "standard_error": 0.092, "cells": 127, "mean_from_the_stack_with_no_layer": -0.401}, "r2SCAN": {"vacuum_step_hafnia_less_silica_eV": -0.461, "slab_gap_eV": 4.297, "highest_filled_state_shares": {"Si": 0.01, "O": 0.9, "Hf": 0.02, "Rb": 0.0, "Lu": 0.07}, "lowest_empty_state_shares": {"Si": 0.0, "O": 0.4, "Hf": 0.6, "Rb": 0.0, "Lu": 0.0}, "threshold_shift_V": -1.066, "largest_force_left_eV_per_angstrom": 0.094, "dopants": {"Lu": {"effective_coordination_number": 5.53, "oxygen_bond_angstrom": 2.212, "share_of_its_oxygens_on_Si": 0.44, "share_of_its_oxygens_on_Hf": 0.67}, "Rb": {"effective_coordination_number": 7.91, "oxygen_bond_angstrom": 3.109, "share_of_its_oxygens_on_Si": 0.94, "share_of_its_oxygens_on_Hf": 0.17}}, "Si_O_Si_bridges": 40, "oxygens_on_one_Si": 16, "O_O_bonds": 0}, "structure_from_the_learned_potentials": {"cell_angstrom": [10.5, 10.5, 29.0], "elements": "Si Si O O Si O Si O Si Si O O O O O O Si O O Si O O Si O O O O O Si O O O O Si O O Si Si O O Si O Si Si O O Si Si O O O O O O Si O O O O O O O Si O O Si O Si Si O O Si O O O Hf Hf O Hf Hf O Hf Hf O O O O O O Hf O O O O O O O O O Hf Hf O O O Hf Hf O O O Hf O O O O Hf O Hf O O Hf Hf O Hf Hf Hf Hf O O O O O Hf O Hf O O O O O Hf O O O Hf O Rb Lu O Lu O Lu O O O Lu Lu O O Rb O O Lu", "tags": "101011110001111000100001101100000001100111100011101010011100011000010001112212221112122122111221222121121112122221211122121121211122221121211122111111111111111111", "positions_angstrom": [[10.04, 0.51, 16.476], [3.743, 7.962, 6.141], [1.126, 7.688, 14.638], [6.683, 7.696, 8.036], [2.065, 6.401, 14.94], [1.223, 7.749, 9.515], [8.772, 1.31, 13.869], [2.739, 5.65, 9.241], [7.82, 4.75, 7.194], [2.595, 2.684, 7.47], [5.491, 1.182, 6.307], [4.955, 1.587, 14.883], [6.674, 4.903, 12.867], [5.34, 2.464, 12.253], [5.666, 10.212, 10.789], [7.615, 5.301, 8.712], [2.109, 6.927, 8.45], [10.08, 1.79, 8.307], [6.156, 6.501, 10.587], [6.416, 6.373, 8.92], [4.412, 10.348, 8.269], [3.906, 3.559, 7.79], [4.159, 0.345, 6.733], [9.341, 0.7, 12.48], [5.781, 7.466, 13.206], [9.396, 4.462, 7.03], [2.884, 3.418, 12.011], [3.988, 1.511, 10.308], [6.806, 7.455, 6.424], [1.114, 6.364, 7.318], [6.284, 1.548, 8.804], [2.072, 2.208, 8.906], [2.573, 7.153, 5.289], [4.028, 4.717, 8.91], [5.128, 5.672, 8.258], [1.155, 9.796, 12.523], [0.08, 8.883, 9.206], [6.64, 1.864, 7.238], [7.368, 5.939, 6.168], [4.023, 9.531, 13.715], [3.499, 2.255, 15.146], [3.941, 3.775, 14.414], [0.024, 10.47, 11.669], [9.496, 8.738, 6.496], [3.752, 9.564, 5.841], [1.523, 3.654, 6.797], [4.178, 2.844, 11.209], [0.835, 1.215, 9.188], [4.664, 4.025, 10.204], [0.493, 5.216, 5.101], [1.348, 5.844, 16.313], [6.892, 3.44, 6.961], [9.173, 5.513, 15.62], [9.544, 8.254, 8.057], [1.056, 6.641, 5.726], [1.002, 10.156, 8.713], [9.878, 9.371, 10.572], [0.525, 1.242, 10.745], [3.296, 7.754, 7.705], [2.926, 1.389, 6.58], [8.011, 1.134, 6.841], [3.064, 2.527, 16.692], [3.236, 4.562, 13.142], [10.473, 7.84, 5.544], [5.292, 7.533, 5.808], [9.605, 1.288, 6.813], [10.063, 10.273, 6.431], [5.14, 0.588, 9.568], [0.107, 3.94, 6.093], [7.954, 8.522, 5.954], [10.096, 2.412, 5.704], [5.811, 6.129, 12.281], [0.115, 2.034, 16.557], [2.932, 7.298, 18.517], [1.961, 4.047, 22.082], [8.681, 0.546, 23.464], [9.713, 4.009, 19.751], [4.679, 7.552, 21.889], [3.434, 0.548, 23.474], [6.095, 2.298, 22.363], [8.496, 7.34, 17.899], [7.134, 2.417, 18.226], [1.636, 5.835, 18.342], [9.932, 4.051, 21.878], [0.454, 4.037, 18.093], [9.931, 0.549, 21.882], [4.73, 2.302, 23.84], [5.946, 7.404, 18.207], [4.68, 0.552, 21.886], [0.848, 5.798, 22.364], [8.506, 5.847, 20.068], [7.455, 2.811, 16.237], [0.611, 2.406, 20.193], [9.929, 7.55, 21.879], [1.96, 7.55, 22.084], [4.21, 5.62, 12.37], [9.978, 2.301, 23.838], [7.538, 9.299, 23.888], [7.538, 5.794, 23.893], [7.119, 5.841, 18.621], [6.095, 9.298, 22.366], [3.475, 2.092, 19.508], [9.254, 0.326, 15.051], [2.288, 2.299, 23.899], [4.866, 8.243, 14.984], [1.856, 2.462, 18.27], [2.946, 4.459, 18.882], [2.289, 9.299, 23.898], [0.598, 9.225, 20.249], [3.433, 7.549, 23.475], [7.21, 0.548, 22.072], [4.68, 4.056, 21.888], [1.96, 0.549, 22.085], [5.898, 9.361, 20.259], [0.847, 2.298, 22.367], [5.953, 2.345, 20.222], [9.669, 7.662, 19.731], [5.664, 5.724, 20.21], [9.979, 9.295, 23.838], [8.684, 7.545, 23.465], [9.304, 3.68, 16.133], [7.537, 2.296, 23.887], [4.828, 0.544, 19.755], [9.95, 0.436, 19.699], [0.846, 9.298, 22.367], [2.07, 9.151, 17.902], [7.21, 4.049, 22.073], [3.64, 6.648, 15.153], [8.614, 9.352, 19.733], [6.098, 0.686, 18.168], [7.207, 7.546, 22.08], [3.433, 4.048, 23.474], [9.979, 5.796, 23.835], [8.683, 4.046, 23.463], [0.588, 5.8, 20.128], [1.162, 0.539, 18.461], [4.73, 5.799, 23.85], [8.644, 2.186, 19.592], [2.287, 5.799, 23.894], [4.61, 3.888, 19.784], [3.504, 9.693, 19.201], [8.443, 4.226, 18.068], [4.732, 9.301, 23.844], [6.093, 5.796, 22.371], [6.428, 8.898, 15.907], [3.354, 8.237, 11.353], [7.142, 9.206, 17.888], [2.34, 1.438, 14.421], [4.574, 7.742, 19.731], [0.486, 7.662, 18.084], [10.022, 7.316, 16.154], [8.967, 0.298, 17.688], [3.215, 9.153, 16.288], [7.188, 1.245, 13.62], [6.33, 3.18, 14.245], [1.979, 9.868, 14.51], [5.903, 4.07, 18.243], [9.063, 2.876, 14.191], [8.042, 3.256, 10.908], [1.923, 5.312, 13.708], [0.561, 9.732, 16.341], [5.435, 0.392, 12.881]]}, "structure_after_r2SCAN": {"cell_angstrom": [10.5, 10.5, 29.0], "elements": "Si Si O O Si O Si O Si Si O O O O O O Si O O Si O O Si O O O O O Si O O O O Si O O Si Si O O Si O Si Si O O Si Si O O O O O O Si O O O O O O O Si O O Si O Si Si O O Si O O O Hf Hf O Hf Hf O Hf Hf O O O O O O Hf O O O O O O O O O Hf Hf O O O Hf Hf O O O Hf O O O O Hf O Hf O O Hf Hf O Hf Hf Hf Hf O O O O O Hf O Hf O O O O O Hf O O O Hf O Rb Lu O Lu O Lu O O O Lu Lu O O Rb O O Lu", "tags": "101011110001111000100001101100000001100111100011101010011100011000010001112212221112122122111221222121121112122221211122121121211122221121211122111111111111111111", "positions_angstrom": [[10.202, 0.603, 16.249], [3.743, 7.962, 6.141], [1.268, 7.759, 14.387], [6.683, 7.696, 8.036], [2.159, 6.446, 14.699], [1.232, 7.752, 9.511], [8.942, 1.443, 13.715], [2.737, 5.646, 9.24], [7.82, 4.75, 7.194], [2.595, 2.684, 7.47], [5.491, 1.182, 6.307], [5.033, 1.606, 14.738], [6.759, 4.923, 12.739], [5.371, 2.429, 12.178], [5.732, 10.208, 10.759], [7.615, 5.301, 8.712], [2.109, 6.927, 8.45], [10.08, 1.79, 8.307], [6.185, 6.563, 10.549], [6.416, 6.373, 8.92], [4.412, 10.348, 8.269], [3.906, 3.559, 7.79], [4.159, 0.345, 6.733], [9.343, 0.652, 12.363], [5.884, 7.461, 13.156], [9.396, 4.462, 7.03], [2.91, 3.43, 11.868], [3.99, 1.479, 10.248], [6.806, 7.455, 6.424], [1.114, 6.364, 7.318], [6.284, 1.548, 8.804], [2.072, 2.208, 8.906], [2.573, 7.153, 5.289], [4.028, 4.717, 8.91], [5.128, 5.672, 8.258], [1.227, 9.78, 12.365], [0.093, 8.88, 9.182], [6.64, 1.864, 7.238], [7.368, 5.939, 6.168], [4.16, 9.532, 13.558], [3.568, 2.273, 14.93], [3.986, 3.803, 14.233], [0.048, 10.45, 11.583], [9.496, 8.738, 6.496], [3.752, 9.564, 5.841], [1.523, 3.654, 6.797], [4.221, 2.804, 11.135], [0.847, 1.204, 9.16], [4.721, 3.998, 10.153], [0.493, 5.216, 5.101], [1.384, 5.865, 16.018], [6.892, 3.44, 6.961], [9.231, 5.636, 15.298], [9.544, 8.254, 8.057], [1.056, 6.641, 5.726], [1.019, 10.148, 8.68], [9.856, 9.371, 10.515], [0.542, 1.252, 10.708], [3.296, 7.754, 7.705], [2.926, 1.389, 6.58], [8.011, 1.134, 6.841], [3.162, 2.58, 16.459], [3.283, 4.589, 12.96], [10.473, 7.84, 5.544], [5.292, 7.533, 5.808], [9.605, 1.288, 6.813], [10.063, 10.273, 6.431], [5.17, 0.576, 9.556], [0.107, 3.94, 6.093], [7.954, 8.522, 5.954], [10.096, 2.412, 5.704], [5.879, 6.157, 12.206], [0.261, 2.124, 16.367], [3.019, 7.394, 18.293], [2.128, 4.163, 21.722], [8.847, 0.662, 23.104], [9.827, 4.138, 19.426], [4.846, 7.668, 21.529], [3.6, 0.664, 23.114], [6.261, 2.414, 22.003], [8.595, 7.48, 17.567], [7.282, 2.537, 17.896], [1.755, 5.926, 18.03], [10.098, 4.166, 21.518], [0.549, 4.156, 17.773], [10.097, 0.665, 21.522], [4.896, 2.417, 23.48], [6.019, 7.487, 17.74], [4.846, 0.668, 21.526], [1.014, 5.914, 22.004], [8.622, 5.972, 19.715], [7.664, 2.936, 15.909], [0.752, 2.541, 19.867], [10.095, 7.665, 21.519], [2.127, 7.666, 21.724], [4.286, 5.645, 12.239], [10.145, 2.417, 23.478], [7.705, 9.415, 23.528], [7.704, 5.91, 23.533], [7.239, 5.954, 18.244], [6.261, 9.414, 22.006], [3.628, 2.205, 19.207], [9.359, 0.41, 14.874], [2.454, 2.414, 23.539], [4.954, 8.298, 14.897], [1.952, 2.568, 18.018], [3.058, 4.547, 18.568], [2.455, 9.415, 23.538], [0.772, 9.3, 19.873], [3.599, 7.664, 23.115], [7.376, 0.664, 21.712], [4.846, 4.172, 21.528], [2.126, 0.664, 21.725], [6.08, 9.472, 19.86], [1.014, 2.414, 22.007], [6.121, 2.478, 19.857], [9.795, 7.758, 19.402], [5.827, 5.842, 19.835], [10.146, 9.41, 23.478], [8.85, 7.66, 23.105], [9.519, 3.823, 15.845], [7.703, 2.412, 23.527], [4.976, 0.662, 19.399], [10.074, 0.532, 19.386], [1.013, 9.413, 22.007], [2.156, 9.237, 17.697], [7.377, 4.164, 21.713], [3.724, 6.651, 14.971], [8.76, 9.443, 19.465], [6.237, 0.824, 17.81], [7.373, 7.662, 21.72], [3.599, 4.164, 23.114], [10.145, 5.911, 23.475], [8.849, 4.161, 23.103], [0.717, 5.903, 19.801], [1.294, 0.635, 18.201], [4.896, 5.915, 23.49], [8.794, 2.298, 19.252], [2.453, 5.915, 23.534], [4.75, 4.0, 19.424], [3.652, 9.804, 18.908], [8.558, 4.351, 17.755], [4.898, 9.417, 23.484], [6.259, 5.912, 22.011], [6.573, 9.138, 15.563], [3.53, 8.301, 11.181], [7.256, 9.342, 17.59], [2.42, 1.474, 14.183], [4.736, 7.846, 19.369], [0.589, 7.728, 17.75], [10.096, 7.426, 15.834], [9.112, 0.351, 17.432], [3.346, 9.182, 16.097], [7.358, 1.533, 13.483], [6.315, 3.293, 14.121], [2.132, 9.891, 14.296], [6.014, 4.178, 17.855], [9.494, 2.942, 13.953], [8.509, 3.481, 10.994], [1.97, 5.36, 13.474], [0.724, 9.834, 16.089], [5.67, 0.386, 12.875]]}, "run_times": ["melt and quench of 2 cells with the learned potential PET-MAD, 64 runs (162 atoms): 2,003 to 5,338 s each on 4 vCPUs (AMD EPYC, Intel Xeon).", "r²SCAN relaxation, 128 runs (162 atoms): 145 to 901 s each on 16 vCPUs (AMD EPYC, Intel Xeon).", "HSE06 single point, 4 runs (162 atoms): 586 to 920 s each on 16 vCPUs (AMD EPYC, Intel Xeon)."]}